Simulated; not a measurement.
{"formula": "Li2CdUSe4", "space_group": "P2/m", "property": "relaxed structure and formation energy", "method": {"name": "r²SCAN", "program": "dft", "known_error": "On compounds of Pa to Cm in our tests, with or without rVV10, it missed over 50 measured formation enthalpies by 0.07 to 0.08 eV per atom and 147 volumes by 2.2% on average. Its competing phases and elements may have used any of our builds. Put on one zero, their energies agreed within 0.13 meV per atom in nine of ten, but about one magnetic run in fifty ended in another state."}, "notes": ["A learned potential took the relaxation's first steps, and DFT finished it. No distortion of lower symmetry was looked for, except any that an order of spins or orbitals brings, so the crystal may be unstable against one.", "The hull is built from a list of measured and predicted phases of these elements, in the same method. Most of those were relaxed by a learned potential and then loosely by DFT, which in a few left the potential's cell as it was.", "In our tests the cohesive energies of Th to Cm missed by up to 1 eV per atom.", "A label such as Li1 counts that element's sites, in the structure's order.", "The formation energy is relative to bcc Li, hcp Cd, α-U and trigonal Se.", "Our list of phases has no other structure of this formula, so none was compared.", "A partly filled 5f shell has several states in r²SCAN, and a calculation can end in one that is up to 0.1 eV per atom above the lowest, with another gap and another ranking of the magnetic orders.", "The moments on uranium are the spins alone, without the orbital moment, which opposes the spin and is usually as large or larger. The real moments on uranium, and their order, may be quite different, or they may vanish.", "Uranium has no stable isotope, so this crystal is radioactive.", "r²SCAN can choose the wrong magnetic order, or give one to a crystal that really has none."], "caution": "Some of these results are doubtful; see the notes after them.", "structure": {"cell": {"a": 6.858, "b": 4.093, "c": 6.909, "beta": 109.52}, "sites": [["Li", "1a", 0, 0, 0], ["Li", "1e", 0.5, 0.5, 0], ["Cd", "1f", 0, 0.5, 0.5], ["U", "1g", 0.5, 0, 0.5], ["Se", "2m", 0.2475, 0, 0.7458], ["Se", "2n", 0.2542, 0.5, 0.2402]], "relaxed_in": "r²SCAN", "before_relaxation": {"source": "a calculated one from the Alexandria database", "space_group": "P2/m", "cell": {"a": 6.886, "b": 4.056, "c": 6.953, "beta": 109.86}, "sites": [["Li", "1a", 0, 0, 0], ["Li", "1e", 0.5, 0.5, 0], ["Cd", "1f", 0, 0.5, 0.5], ["U", "1g", 0.5, 0, 0.5], ["Se", "2m", 0.2498, 0, 0.7479], ["Se", "2n", 0.2566, 0.5, 0.2384]]}}, "values": {"formation_energy_eV_per_atom": -1.303, "energy_above_hull_meV_per_atom": 35, "cohesive_energy_eV_per_atom": 3.78, "band_gap_eV": 0.44, "gap_is_direct": false, "least_direct_gap_eV": 0.63, "density_g_per_cm3": 6.18, "volume_Å3_per_atom": 22.85, "magnetic_order": "ferromagnetic", "kind_of_order_is_decided_in_this_method": false, "net_moment_μB_per_formula_unit": 2.0, "dimensions_of_bonding": 3, "is_polar": false, "nearest_neighbours_Å": {"Li–Se": 2.73, "U–Se": 2.8, "Cd–Se": 2.83}, "neighbours": {"Li1": "6 Se (2 at 2.82 and 4 at 2.84 Å) [LiSe₆ octahedron]", "Li2": "6 Se (2 at 2.73 and 4 at 2.87 Å) [LiSe₆ octahedron]", "Cd": "6 Se (4 at 2.83 and 2 at 2.89 Å) [CdSe₆ octahedron]", "U": "6 Se (2 at 2.80 and 4 at 2.87 Å) [USe₆ octahedron]", "Se1": "1 U at 2.80 Å, 3 Li (1 at 2.82 and 2 at 2.87 Å) and 2 Cd at 2.83 Å", "Se2": "3 Li (1 at 2.73 and 2 at 2.84 Å), 2 U at 2.87 Å and 1 Cd at 2.89 Å"}, "shortest_distances_of_other_pairs_Å": {"Li–Cd": 3.97, "Li–U": 3.97, "Li–Li": 3.99, "Cd–U": 3.99}, "lowest_mixture_of_other_formulas": [{"formula": "Li2USe3", "space_group": "C2/m", "share_of_atoms": 0.75, "formation_energy_eV_per_atom": -1.53, "structure_is_by_analogy": true}, {"formula": "CdSe", "space_group": "P6_3mc", "share_of_atoms": 0.25, "formation_energy_eV_per_atom": -0.765, "structure_is_from": "the Materials Project"}], "energy_above_that_mixture_meV_per_atom": 35}, "notes_on_the_results": {"notes": ["Through its 6 Se, Li1 shares edges with 6 Li, 4 Cd and 2 U, and corners with 6 U. Through its 6 Se, Li2 shares edges with 6 Li, 2 Cd and 4 U, and corners with 6 Cd. Through its 6 Se, Cd shares edges with 6 Li, 2 Cd and 4 U, and corners with 6 Li. Through its 6 Se, U shares edges with 6 Li, 4 Cd and 2 U, and corners with 6 Li.", "The magnetic order is undecided, since the states that were compared may fill their orbitals differently.", "The gap depends on the magnetic order: on the k-points of the final runs in r²SCAN, an order with opposed spins at +15.1 meV per U has a gap about 0.3 eV wider than the given order's.", "The band gap is indirect, from the zone-boundary point k = (0.5, 0, 0) to the zone-boundary point k = (0, 0.5, 0). Both edges of the gap belong to the majority spin. The least direct gap within one spin lies at the zone-boundary point k = (0.5, 0, −0.5). r²SCAN puts the filled 5f levels of uranium too high and the empty ones too low, so the real gap may be much wider than r²SCAN's. Here k is in the reciprocal axes of the conventional cell.", "Its bands and formation energy have no values with spin–orbit coupling, since the further runs for that didn't find the crystal's gap again, even without the coupling. Those runs have no gap, with the coupling or without it."]}, "run_times": {"relaxation_and_ground_state": ["The learned potential PET-OMat, first guess at the structure, which DFT may not use (8 atoms): 14 s on 4 vCPUs (AMD EPYC).", "r²SCAN single point, 17 runs: from 15 s (8 atoms, 60 k-points, light settings) to 56 s (16 atoms, 40 k-points, spin-polarised, light settings) on 4 vCPUs (Intel Xeon), summing to 8.3 min.", "r²SCAN single point, 7 runs (spin-polarised): from 24 s (32 atoms, 15 k-points, light settings) to 36 s (8 atoms, 256 k-points) on 16 vCPUs (Intel Xeon), summing to 3.4 min.", "r²SCAN relaxation, 3 runs (spin-polarised): from 98 s to 6.8 min (both of those: 16 atoms, 60 k-points, 4 steps) on 16 vCPUs, summing to 11 min.", "r²SCAN single point, 2 runs (16 atoms, 120 k-points, spin-polarised): 3.1 to 3.2 min each on 16 vCPUs (Intel Xeon).", "r²SCAN single point with band energies, 2 runs (8 atoms, 240 k-points, spin-polarised): 31 s (bands at 53 k-points) and 36 s (bands at 217 k-points) on 16 vCPUs (Intel Xeon).", "r²SCAN single point with band energies (8 atoms, 60 k-points, bands at 16 k-points, spin-polarised): 20 s on 4 vCPUs (Intel Xeon).", "r²SCAN+SOC single point with band energies (8 atoms, 60 k-points, bands at 16 k-points): 28 s on 16 vCPUs (Intel Xeon).", "Together these used 6.6 vCPU-hours."]}}